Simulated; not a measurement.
{"formula": "BiSc4Te2Se", "space_group": "P2/m", "property": "Bader charges", "method": {"name": "r²SCAN, with Bader's analysis of the density", "program": "our DFT code", "known_error": "In our tests on over 100 crystals, our DFT code's and VASP's mean charges of an element differed by 0.01 e in the median, and by about 0.3 e at most, in perchlorates, where our DFT code's match a calculation with all the electrons."}, "notes": ["Sites are numbered by element in the order of the structure's list, and are given only where an element's atoms differ by 0.05 e or more.", "A Bader charge is not an oxidation state: in a salt it's usually smaller, and in an alloy it also counts how the atoms share the space.", "Our own script averages the atoms' charges, and gives any maximum of the density on a bond between two like atoms of a non-metal or metalloid to those atoms.", "Electrons between the atoms, as in an electride, count as an atom's unless the density has a maximum there.", "The values leave out spin–orbit coupling."], "structure": {"cell": {"a": 7.145, "b": 4.092, "c": 7.142, "beta": 109.24}, "sites": [["Bi", "1a", 0, 0, 0], ["Sc", "2m", 0.2219, 0, 0.7219], ["Sc", "2n", 0.2335, 0.5, 0.2654], ["Te", "1e", 0.5, 0.5, 0], ["Te", "1g", 0.5, 0, 0.5], ["Se", "1f", 0, 0.5, 0.5]], "relaxed_in": "r²SCAN", "starting_structure": "a calculated one from the Alexandria database"}, "values": {"mean_charges_e": {"Bi": -1.63, "Sc": 1.54, "Te": -1.42, "Se": -1.69}, "charges_of_unlike_sites_e": {"Te1": -1.35, "Te2": -1.48}, "mean_basin_volumes_Å3": {"Bi": 38.8, "Sc": 12.5, "Te": 38.6, "Se": 31.2}}, "ground_state": {"method": "r²SCAN", "program": "our DFT code", "energy_above_hull_meV_per_atom": 74, "magnetic_order": "none"}, "run_times": {"this_property": ["Our DFT code, r²SCAN single point with Bader charges (8 atoms, 420 k-points): 10 s on 16 vCPUs (AMD EPYC)."]}}